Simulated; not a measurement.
{"formula": "Au7Sn2Ge2", "space_group": "C2/m", "property": "Bader charges", "method": {"name": "r²SCAN, with Bader's analysis of the density", "program": "our DFT code", "known_error": "In our tests on over 100 crystals, our DFT code's and VASP's mean charges of an element differed by 0.01 e in the median, and by about 0.3 e at most, in perchlorates, where our DFT code's match a calculation with all the electrons."}, "notes": ["A Bader charge is not an oxidation state: in a salt it's usually smaller, and in an alloy it also counts how the atoms share the space.", "Our own script averages the atoms' charges, and gives any maximum of the density on a bond between two like atoms of a non-metal or metalloid to those atoms.", "Electrons between the atoms, as in an electride, count as an atom's unless the density has a maximum there.", "The values leave out spin–orbit coupling."], "values": {"mean_charges_e": {"Au": -0.35, "Sn": 0.82, "Ge": 0.42}, "mean_basin_volumes_Å3": {"Au": 21.6, "Sn": 20.8, "Ge": 16.7}}, "structure": {"cell": {"a": 8.824, "b": 7.369, "c": 7.34, "beta": 108.5}, "sites": [["Au", "2a", 0, 0, 0], ["Au", "4i", 0.5003, 0, 0.704], ["Au", "8j", 0.2134, 0.1949, 0.2987], ["Sn", "4i", 0.2872, 0, 0.9259], ["Ge", "4h", 0, 0.1799, 0.5]], "relaxed_in": "r²SCAN", "starting_structure": "a calculated one from the Alexandria database"}, "ground_state": {"method": "r²SCAN", "program": "our DFT code", "energy_above_hull_meV_per_atom": 108, "magnetic_order": "none"}, "run_times": {"this_property": ["Our DFT code, r²SCAN single point with Bader charges (11 atoms, 384 k-points): 28 s on 16 vCPUs (Intel Xeon)."]}}